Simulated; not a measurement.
{"formula": "YZrNi4Ga2", "space_group": "P-6m2", "property": "electric field gradients and quadrupole couplings", "method": {"name": "r²SCAN", "program": "our DFT code", "known_error": "In our tests on 74 crystals, 83 quadrupole couplings of various elements lay typically 10% from the measured ones, and within 25% four times in five, though small ones can be far off."}, "notes": ["The gradients are for atoms at rest. Vzz is the tensor's principal value of largest size. A coupling is the size of eQVzz/h, for the isotope's tabulated quadrupole moment Q (Stone, IAEA, INDC(NDS)-0833, 2021). A site's number counts its element's sites in the structure's order."], "caution": "Some of these results are doubtful; see the notes after them.", "values": {"sites": {"Y": {"Vzz_1e21_V_per_m2": -6.42, "asymmetry": 0.0}, "Zr": {"Vzz_1e21_V_per_m2": -4.04, "asymmetry": 0.0, "isotope": "91Zr", "quadrupole_coupling_size_MHz": 17.2, "highest_NQR_line_MHz": 5.15}, "Ni1": {"Vzz_1e21_V_per_m2": -3.67, "asymmetry": 0.0, "isotope": "61Ni", "quadrupole_coupling_size_MHz": 14.4, "highest_NQR_line_MHz": 7.19}, "Ni2": {"Vzz_1e21_V_per_m2": 1.12, "asymmetry": 0.0, "isotope": "61Ni", "quadrupole_coupling_size_MHz": 4.38, "highest_NQR_line_MHz": 2.19}, "Ga": {"Vzz_1e21_V_per_m2": 10.6, "asymmetry": 0.0, "Vzz_axis": "along c", "isotope": "69Ga", "quadrupole_coupling_size_MHz": 43.6, "highest_NQR_line_MHz": 21.8}}}, "structure": {"cell": {"a": 4.086, "c": 8.438}, "sites": [["Y", "1a", 0, 0, 0], ["Zr", "1d", "1/3", "2/3", 0.5], ["Ni", "2g", 0, 0, 0.342], ["Ni", "2h", "1/3", "2/3", 0.1913], ["Ga", "2i", "2/3", "1/3", 0.2603]], "relaxed_in": "r²SCAN", "starting_structure": "a calculated one from the Open Quantum Materials Database"}, "ground_state": {"method": "r²SCAN", "program": "our DFT code", "energy_above_hull_meV_per_atom": 19, "magnetic_order": "none"}, "notes_on_the_results": {"notes": ["By Löwdin's projections, Ga's p orbital along the axis of Vzz holds 0.81 electrons, and the two across it 0.96 each on average. These counts move charge from anions to cations, so they compare only between sites with like neighbours, and to about 0.03 electron. In our tests an imbalance of under 0.2 electron followed the gradient poorly.", "The gradient at Ni1 and Ni2 is less sure than the known error says. In our repeats of gradients over 0.3 × 10²¹ V/m² that passed our other checks, our DFT code's and VASP's sizes differed by over a quarter at 17 of 48 sites of Ni and 12 of 44 of Ir, against 4% of all others.", "At Y, Zr, Ni1 and Ni2, a coarser mesh of k-points may change the gradient by up to a quarter, or by 0.04 × 10²¹ V/m² where it is small."]}, "run_times": {"this_property": ["Our DFT code, r²SCAN single point with electric field gradients (8 atoms, 4,000 k-points): 33 s on 16 vCPUs (AMD EPYC).", "Our DFT code, r²SCAN single point with electric field gradients (8 atoms, 2,048 k-points): 68 s on 4 vCPUs (AMD EPYC).", "Our DFT code, r²SCAN single point (8 atoms, 864 k-points): 46 s on 4 vCPUs (AMD EPYC).", "Together these used 16 vCPU-minutes."]}}